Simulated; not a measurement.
{"material": "amorphous Sc₀.₈Sm₀.₂O₀.₉₁N₀.₃₉ on 4H-SiC", "family": "amorphous insulators on GaN and silicon carbide", "design": {"channel": "4H-SiC", "host": "Sc", "guest": "Sm", "share": 0.2, "nitrogen": 0.3}, "what": "one periodic stack of amorphous Sc₀.₈Sm₀.₂O₀.₉₁N₀.₃₉ and 4H-SiC(0001), with two interfaces", "formula": "Sc36Sm9C120H24N21O48Si120", "method": "Quenched from the melt with the learned potential PET-MAD, and partly relaxed in r²SCAN (our DFT code) with the channel's inner planes held. The barriers use this stack's line-up, HSE06 edges for the channel, and dielectric-dependent PBE0 edges for the vibrating glass. The channel is two mirrored halves, whose backs are capped with hydrogen and face each other across a gap.", "check_against_measurements": {"summary": "Barriers for holes were compared with 18 photoemission values from three groups, mostly of simple oxides on GaN. A change of insulator within one group's values was 0.63 eV off, against 1.03 eV for predicting no change, but among the metal oxides alone it was hardly better than predicting no change. Barriers for electrons failed the same check (1.6 eV off, no better than no change), and oxynitrides, the interface's own dipole and the other properties are unchecked.", "properties": {"barrier for holes": {"bar": "missed, with an error in a change of 0.63 eV, where 0.5 was allowed and predicting no change gives 1.03", "least_change_taken_as_resolved": "0.65 eV"}}, "failed": {"barrier for electrons": "an error in a change of 1.63 eV, against a bar of 0.50 and 1.60 for predicting no change"}}, "known_limit": "Against 12 measured cases on GaN and SiC, ten of this method's conduction edges were within about 0.8 eV, as often high as low. MgO's was about 3 eV too low, and that of an oxide of Al and Ti 1.5 eV too high. So a change in the barrier for electrons between insulators was no better than predicting none. Where our DFT code holds a lanthanide's 4f shell in the core, it uses pslibrary's PAW files with an added f projector. That projector was set by agreement with VASP, so a repeat in VASP isn't wholly independent.", "caveats": ["The learned potential treated Sm as Y. DFT has Sm with its 4f shell in the core, so the edges leave out any 4f levels.", "By our own rule, a cell is partly crystallised if its cations' strongest Bragg peak is over half a perfect crystal's. Glassy ones have 0.15 to 0.4 of it, and some lie between.", "The hybrid's gaps of these glasses can miss those of real films by about 2 eV either way. Silica's is 9.9 eV against a measured 8.9 (Afanas'ev and Stesmans, 2000), and MgO's barriers on GaN are 2.3 eV for holes and 0.1 for electrons, against a measured 1.2 and 2.8 (Supardan and colleagues, 2019)."], "quench_ps": 13.8, "partly_crystallised": false, "strongest_bragg_peak_of_the_cations": 0.391, "barriers_ev": {"electrons": 0.48, "holes": 0.195}, "r2scan_gap_at_one_k_point_ev": 1.33, "largest_force_left_ev_angstrom": 0.176, "structure_from_learned_potential": {"lattice_angstrom": [[9.228, 5.328, 0.0], [-9.228, 5.328, 0.0], [0.0, 0.0, 46.496]], "sites_fractional": [["Si", 0.9986, 0.5074, 0.5884], ["Si", 0.1666, 0.8383, 0.5918], ["Si", 0.0008, 0.0031, 0.5905], ["Si", 0.1648, 0.338, 0.5889], ["Si", 0.3309, 0.6706, 0.5882], ["Si", 0.3355, 0.1746, 0.5916], ["Si", 0.5011, 0.505, 0.5907], ["Si", 0.666, 0.8371, 0.5896], ["Si", 0.5008, 0.004, 0.588], ["Si", 0.6686, 0.3373, 0.5913], ["Si", 0.834, 0.6724, 0.5927], ["Si", 0.8344, 0.1712, 0.5883], ["C", 0.1668, 0.6732, 0.5757], ["C", 0.333, 0.006, 0.5772], ["C", 0.1673, 0.1709, 0.5769], ["C", 0.3332, 0.5029, 0.5762], ["C", 0.4989, 0.8357, 0.5751], ["C", 0.501, 0.3378, 0.577], ["C", 0.6662, 0.6697, 0.5765], ["C", 0.8348, 0.0034, 0.576], ["C", 0.6678, 0.1708, 0.5758], ["C", 0.8312, 0.5045, 0.5763], ["C", 0.001, 0.8377, 0.5768], ["C", 0.0003, 0.3384, 0.5751], ["Si", 0.1664, 0.6683, 0.5353], ["Si", 0.3332, 0.0011, 0.5359], ["Si", 0.1668, 0.167, 0.5358], ["Si", 0.3336, 0.5003, 0.5354], ["Si", 0.4999, 0.8339, 0.5349], ["Si", 0.5003, 0.3343, 0.5361], ["Si", 0.6668, 0.6667, 0.536], ["Si", 0.8339, 0.0001, 0.5354], ["Si", 0.6665, 0.1673, 0.5352], ["Si", 0.8324, 0.5011, 0.5359], ["Si", 0.9999, 0.8338, 0.5362], ["Si", 0.0001, 0.3341, 0.535], ["C", 0.1667, 0.5, 0.5218], ["C", 0.3333, 0.8333, 0.5218], ["C", 0.1667, 1.0, 0.5218], ["C", 0.3333, 0.3333, 0.5218], ["C", 0.5, 0.6667, 0.5218], ["C", 0.5, 0.1667, 0.5218], ["C", 0.6667, 0.5, 0.5218], ["C", 0.8333, 0.8333, 0.5218], ["C", 0.6667, 1.0, 0.5218], ["C", 0.8333, 0.3333, 0.5218], ["C", 0.0, 0.6667, 0.5218], ["C", 0.0, 0.1667, 0.5218], ["Si", 0.1667, 0.5, 0.4811], ["Si", 0.3333, 0.8333, 0.4811], ["Si", 0.1667, 1.0, 0.4811], ["Si", 0.3333, 0.3333, 0.4811], ["Si", 0.5, 0.6667, 0.4811], ["Si", 0.5, 0.1667, 0.4811], ["Si", 0.6667, 0.5, 0.4811], ["Si", 0.8333, 0.8333, 0.4811], ["Si", 0.6667, 1.0, 0.4811], ["Si", 0.8333, 0.3333, 0.4811], ["Si", 0.0, 0.6667, 0.4811], ["Si", 0.0, 0.1667, 0.4811], ["C", 0.1667, 0.6667, 0.4675], ["C", 0.3333, 0.0, 0.4675], ["C", 0.1667, 0.1667, 0.4675], ["C", 0.3333, 0.5, 0.4675], ["C", 0.5, 0.8333, 0.4675], ["C", 0.5, 0.3333, 0.4675], ["C", 0.6667, 0.6667, 0.4675], ["C", 0.8333, 0.0, 0.4675], ["C", 0.6667, 0.1667, 0.4675], ["C", 0.8333, 0.5, 0.4675], ["C", 0.0, 0.8333, 0.4675], ["C", 0.0, 0.3333, 0.4675], ["Si", 0.1667, 0.6667, 0.4269], ["Si", 0.3333, 0.0, 0.4269], ["Si", 0.1667, 0.1667, 0.4269], ["Si", 0.3333, 0.5, 0.4269], ["Si", 0.5, 0.8333, 0.4269], ["Si", 0.5, 0.3333, 0.4269], ["Si", 0.6667, 0.6667, 0.4269], ["Si", 0.8333, 0.0, 0.4269], ["Si", 0.6667, 0.1667, 0.4269], ["Si", 0.8333, 0.5, 0.4269], ["Si", 0.0, 0.8333, 0.4269], ["Si", 0.0, 0.3333, 0.4269], ["C", 1.0, 0.5, 0.4135], ["C", 0.1667, 0.8333, 0.4135], ["C", 0.0, 0.0, 0.4135], ["C", 0.1667, 0.3333, 0.4135], ["C", 0.3333, 0.6667, 0.4135], ["C", 0.3333, 0.1667, 0.4135], ["C", 0.5, 0.5, 0.4135], ["C", 0.6667, 0.8333, 0.4135], ["C", 0.5, 1.0, 0.4135], ["C", 0.6667, 0.3333, 0.4135], ["C", 0.8333, 0.6667, 0.4135], ["C", 0.8333, 0.1667, 0.4135], ["Si", 1.0, 0.5, 0.3728], ["Si", 0.1667, 0.8333, 0.3728], ["Si", 0.0, 0.0, 0.3728], ["Si", 0.1667, 0.3333, 0.3728], ["Si", 0.3333, 0.6667, 0.3728], ["Si", 0.3333, 0.1667, 0.3728], ["Si", 0.5, 0.5, 0.3728], ["Si", 0.6667, 0.8333, 0.3728], ["Si", 0.5, 1.0, 0.3728], ["Si", 0.6667, 0.3333, 0.3728], ["Si", 0.8333, 0.6667, 0.3728], ["Si", 0.8333, 0.1667, 0.3728], ["C", 0.1667, 0.6667, 0.3592], ["C", 0.3333, 0.0, 0.3592], ["C", 0.1667, 0.1667, 0.3592], ["C", 0.3333, 0.5, 0.3592], ["C", 0.5, 0.8333, 0.3592], ["C", 0.5, 0.3333, 0.3592], ["C", 0.6667, 0.6667, 0.3592], ["C", 0.8333, 0.0, 0.3592], ["C", 0.6667, 0.1667, 0.3592], ["C", 0.8333, 0.5, 0.3592], ["C", 0.0, 0.8333, 0.3592], ["C", 0.0, 0.3333, 0.3592], ["H", 0.1667, 0.6667, 0.3362], ["H", 0.3333, 0.0, 0.3362], ["H", 0.1667, 0.1667, 0.3362], ["H", 0.3333, 0.5, 0.3362], ["H", 0.5, 0.8333, 0.3362], ["H", 0.5, 0.3333, 0.3362], ["H", 0.6667, 0.6667, 0.3362], ["H", 0.8333, 0.0, 0.3362], ["H", 0.6667, 0.1667, 0.3362], ["H", 0.8333, 0.5, 0.3362], ["H", 0.0, 0.8333, 0.3362], ["H", 0.0, 0.3333, 0.3362], ["Si", 0.0022, 0.4957, 0.9998], ["Si", 0.1671, 0.8307, 0.9987], ["Si", 0.0037, 0.0002, 0.0008], ["Si", 0.173, 0.3344, 0.9974], ["Si", 0.3385, 0.6704, 0.0009], ["Si", 0.3347, 0.1678, 0.9977], ["Si", 0.5025, 0.502, 0.0008], ["Si", 0.6684, 0.8362, 0.0005], ["Si", 0.5012, 0.0007, 0.9997], ["Si", 0.6668, 0.3309, 0.9992], ["Si", 0.8313, 0.6655, 0.9966], ["Si", 0.8407, 0.1658, 0.9993], ["C", 0.1681, 0.6664, 0.0133], ["C", 0.3332, 0.9992, 0.0126], ["C", 0.1703, 0.1683, 0.0133], ["C", 0.3353, 0.5015, 0.0134], ["C", 0.5021, 0.8364, 0.0144], ["C", 0.5017, 0.3329, 0.0131], ["C", 0.6695, 0.6685, 0.0136], ["C", 0.8366, 0.0001, 0.0142], ["C", 0.6704, 0.1661, 0.0127], ["C", 0.8338, 0.4994, 0.0122], ["C", 0.0004, 0.8298, 0.0125], ["C", 0.0046, 0.3318, 0.0135], ["Si", 0.1668, 0.6668, 0.0539], ["Si", 0.3328, 0.9997, 0.0535], ["Si", 0.1675, 0.1674, 0.0536], ["Si", 0.3336, 0.4999, 0.054], ["Si", 0.5003, 0.8341, 0.0544], ["Si", 0.5001, 0.3335, 0.0538], ["Si", 0.6671, 0.6664, 0.0539], ["Si", 0.8341, 0.0003, 0.0542], ["Si", 0.6676, 0.1667, 0.0537], ["Si", 0.8331, 0.5001, 0.0533], ["Si", 0.9998, 0.8321, 0.0535], ["Si", 0.001, 0.3328, 0.0537], ["C", 0.1667, 0.5, 0.0676], ["C", 0.3333, 0.8333, 0.0676], ["C", 0.1667, 1.0, 0.0676], ["C", 0.3333, 0.3333, 0.0676], ["C", 0.5, 0.6667, 0.0676], ["C", 0.5, 0.1667, 0.0676], ["C", 0.6667, 0.5, 0.0676], ["C", 0.8333, 0.8333, 0.0676], ["C", 0.6667, 1.0, 0.0676], ["C", 0.8333, 0.3333, 0.0676], ["C", 0.0, 0.6667, 0.0676], ["C", 0.0, 0.1667, 0.0676], ["Si", 0.1667, 0.5, 0.1083], ["Si", 0.3333, 0.8333, 0.1083], ["Si", 0.1667, 1.0, 0.1083], ["Si", 0.3333, 0.3333, 0.1083], ["Si", 0.5, 0.6667, 0.1083], ["Si", 0.5, 0.1667, 0.1083], ["Si", 0.6667, 0.5, 0.1083], ["Si", 0.8333, 0.8333, 0.1083], ["Si", 0.6667, 1.0, 0.1083], ["Si", 0.8333, 0.3333, 0.1083], ["Si", 0.0, 0.6667, 0.1083], ["Si", 0.0, 0.1667, 0.1083], ["C", 0.1667, 0.6667, 0.1219], ["C", 0.3333, 0.0, 0.1219], ["C", 0.1667, 0.1667, 0.1219], ["C", 0.3333, 0.5, 0.1219], ["C", 0.5, 0.8333, 0.1219], ["C", 0.5, 0.3333, 0.1219], ["C", 0.6667, 0.6667, 0.1219], ["C", 0.8333, 0.0, 0.1219], ["C", 0.6667, 0.1667, 0.1219], ["C", 0.8333, 0.5, 0.1219], ["C", 0.0, 0.8333, 0.1219], ["C", 0.0, 0.3333, 0.1219], ["Si", 0.1667, 0.6667, 0.1625], ["Si", 0.3333, 0.0, 0.1625], ["Si", 0.1667, 0.1667, 0.1625], ["Si", 0.3333, 0.5, 0.1625], ["Si", 0.5, 0.8333, 0.1625], ["Si", 0.5, 0.3333, 0.1625], ["Si", 0.6667, 0.6667, 0.1625], ["Si", 0.8333, 0.0, 0.1625], ["Si", 0.6667, 0.1667, 0.1625], ["Si", 0.8333, 0.5, 0.1625], ["Si", 0.0, 0.8333, 0.1625], ["Si", 0.0, 0.3333, 0.1625], ["C", 1.0, 0.5, 0.1759], ["C", 0.1667, 0.8333, 0.1759], ["C", 0.0, 0.0, 0.1759], ["C", 0.1667, 0.3333, 0.1759], ["C", 0.3333, 0.6667, 0.1759], ["C", 0.3333, 0.1667, 0.1759], ["C", 0.5, 0.5, 0.1759], ["C", 0.6667, 0.8333, 0.1759], ["C", 0.5, 1.0, 0.1759], ["C", 0.6667, 0.3333, 0.1759], ["C", 0.8333, 0.6667, 0.1759], ["C", 0.8333, 0.1667, 0.1759], ["Si", 1.0, 0.5, 0.2166], ["Si", 0.1667, 0.8333, 0.2166], ["Si", 0.0, 0.0, 0.2166], ["Si", 0.1667, 0.3333, 0.2166], ["Si", 0.3333, 0.6667, 0.2166], ["Si", 0.3333, 0.1667, 0.2166], ["Si", 0.5, 0.5, 0.2166], ["Si", 0.6667, 0.8333, 0.2166], ["Si", 0.5, 1.0, 0.2166], ["Si", 0.6667, 0.3333, 0.2166], ["Si", 0.8333, 0.6667, 0.2166], ["Si", 0.8333, 0.1667, 0.2166], ["C", 0.1667, 0.6667, 0.2302], ["C", 0.3333, 0.0, 0.2302], ["C", 0.1667, 0.1667, 0.2302], ["C", 0.3333, 0.5, 0.2302], ["C", 0.5, 0.8333, 0.2302], ["C", 0.5, 0.3333, 0.2302], ["C", 0.6667, 0.6667, 0.2302], ["C", 0.8333, 0.0, 0.2302], ["C", 0.6667, 0.1667, 0.2302], ["C", 0.8333, 0.5, 0.2302], ["C", 0.0, 0.8333, 0.2302], ["C", 0.0, 0.3333, 0.2302], ["H", 0.1667, 0.6667, 0.2532], ["H", 0.3333, 0.0, 0.2532], ["H", 0.1667, 0.1667, 0.2532], ["H", 0.3333, 0.5, 0.2532], ["H", 0.5, 0.8333, 0.2532], ["H", 0.5, 0.3333, 0.2532], ["H", 0.6667, 0.6667, 0.2532], ["H", 0.8333, 0.0, 0.2532], ["H", 0.6667, 0.1667, 0.2532], ["H", 0.8333, 0.5, 0.2532], ["H", 0.0, 0.8333, 0.2532], ["H", 0.0, 0.3333, 0.2532], ["O", 0.3339, 0.6734, 0.6234], ["O", 0.0166, 0.9961, 0.9118], ["O", 0.8451, 0.1811, 0.6235], ["N", 0.4957, 0.2069, 0.6995], ["O", 0.649, 0.0128, 0.6713], ["Sc", 0.8224, 0.0125, 0.6499], ["O", 0.2827, 0.7953, 0.8456], ["Sc", 0.6068, 0.1055, 0.705], ["O", 0.8579, 0.1617, 0.964], ["O", 0.6245, 0.0096, 0.8418], ["N", 0.4416, 0.9048, 0.716], ["O", 0.16, 0.3439, 0.6252], ["O", 0.9529, 0.7562, 0.8166], ["Sm", 0.3733, 0.5725, 0.8868], ["O", 0.3334, 0.1888, 0.627], ["O", 0.1091, 0.3486, 0.7836], ["Sc", 0.0314, 0.1385, 0.8824], ["Sc", 0.3118, 0.1847, 0.7139], ["Sc", 0.4702, 0.8026, 0.8187], ["O", 0.9994, 0.5087, 0.6229], ["O", 0.9298, 0.8747, 0.7359], ["N", 0.6778, 0.8239, 0.8004], ["N", 0.8739, 0.1501, 0.9041], ["Sc", 0.0713, 0.6826, 0.8367], ["O", 0.1841, 0.7544, 0.7505], ["Sc", 0.9827, 0.3818, 0.8164], ["O", 0.6577, 0.3176, 0.9638], ["Sm", 0.8279, 0.4815, 0.9376], ["Sc", 0.6383, 0.6586, 0.9434], ["O", 0.2843, 0.5601, 0.7271], ["Sc", 0.5101, 0.8551, 0.9376], ["O", 0.3929, 0.3768, 0.7499], ["O", 0.6639, 0.3261, 0.6257], ["N", 0.7716, 0.0417, 0.7317], ["O", 0.0205, 0.489, 0.9094], ["N", 0.8118, 0.6564, 0.9598], ["Sm", 0.5336, 0.3407, 0.6598], ["Sc", 0.6731, 0.683, 0.6535], ["O", 0.0059, 0.0148, 0.6266], ["O", 0.3664, 0.6295, 0.7917], ["O", 0.1451, 0.5055, 0.6736], ["Sc", 0.4945, 0.8491, 0.6456], ["N", 0.8198, 0.8592, 0.6799], ["Sc", 0.854, 0.9893, 0.9384], ["Sc", 0.9605, 0.0251, 0.7061], ["N", 0.643, 0.5325, 0.8187], ["N", 0.665, 0.8415, 0.9644], ["O", 0.5313, 0.7115, 0.8542], ["Sm", 0.5318, 0.5741, 0.7795], ["Sc", 0.368, 0.9453, 0.7534], ["O", 0.0004, 0.4095, 0.7333], ["O", 0.9923, 0.1946, 0.6747], ["Sc", 0.9884, 0.3602, 0.6465], ["Sc", 0.1885, 0.5607, 0.766], ["Sc", 0.6079, 0.8483, 0.7058], ["O", 0.3347, 0.7141, 0.9115], ["O", 0.3475, 0.6881, 0.9658], ["Sc", 0.0211, 0.3226, 0.9381], ["Sm", 0.4013, 0.0091, 0.8711], ["O", 0.1662, 0.8448, 0.6266], ["O", 0.4942, 0.5006, 0.9143], ["Sc", 0.8185, 0.5412, 0.8003], ["N", 0.1905, 0.3433, 0.9609], ["N", 0.0068, 0.4874, 0.9635], ["N", 0.6608, 0.8475, 0.6258], ["N", 0.8055, 0.2374, 0.7941], ["O", 0.063, 0.5858, 0.799], ["O", 0.0112, 0.7142, 0.6913], ["O", 0.197, 0.3369, 0.8989], ["O", 0.6631, 0.8215, 0.912], ["Sc", 0.8269, 0.678, 0.7125], ["O", 0.1462, 0.0423, 0.6852], ["Sc", 0.724, 0.7403, 0.8352], ["Sm", 0.0395, 0.8371, 0.7708], ["O", 0.1655, 0.8222, 0.9621], ["Sc", 0.5102, 0.1558, 0.9337], ["Sc", 0.169, 0.9943, 0.9377], ["O", 0.4947, 0.5066, 0.6266], ["Sc", 0.4693, 0.5248, 0.7104], ["N", 0.646, 0.5433, 0.6886], ["Sc", 0.7763, 0.892, 0.7596], ["Sc", 0.3287, 0.5201, 0.6518], ["Sc", 0.191, 0.217, 0.7692], ["Sc", 0.3212, 0.3138, 0.9317], ["O", 0.6144, 0.7089, 0.7376], ["N", 0.8842, 0.4715, 0.8457], ["N", 0.4977, 0.1952, 0.8412], ["Sc", 0.8889, 0.3421, 0.8807], ["O", 0.4605, 0.9549, 0.7908], ["Sm", 0.8476, 0.0574, 0.8183], ["N", 0.8365, 0.6855, 0.6287], ["O", 0.5485, 0.0086, 0.9055], ["O", 0.2505, 0.0564, 0.7558], ["Sm", 0.6271, 0.397, 0.8599], ["Sc", 0.6938, 0.9662, 0.8815], ["Sc", 0.9142, 0.2321, 0.7559], ["O", 0.4996, 0.0027, 0.9641], ["O", 0.1004, 0.2033, 0.7323], ["Sc", 0.1764, 0.6526, 0.9415], ["O", 0.8529, 0.9476, 0.8571], ["N", 0.3402, 0.1686, 0.9613], ["Sc", 0.5955, 0.1371, 0.8122], ["N", 0.3355, 0.1053, 0.9071], ["O", 0.8266, 0.6245, 0.7615], ["N", 0.4765, 0.692, 0.6757], ["O", 0.7081, 0.3391, 0.9004], ["O", 0.9835, 0.254, 0.8484], ["Sc", 0.1747, 0.1814, 0.6535], ["Sm", 0.2134, 0.7046, 0.7035], ["Sc", 0.1348, 0.3747, 0.7066], ["O", 0.9831, 0.0418, 0.7834], ["O", 0.0082, 0.9984, 0.9659], ["N", 0.3157, 0.3541, 0.6825], ["Sc", 0.0081, 0.82, 0.654]]}, "structure_after_r2scan": {"lattice_angstrom": [[9.228, 5.328, 0.0], [-9.228, 5.328, 0.0], [0.0, 0.0, 46.496]], "sites_fractional": [["Si", 0.996, 0.5024, 0.5886], ["Si", 0.1635, 0.8324, 0.5915], ["Si", 0.9982, 0.9989, 0.5904], ["Si", 0.162, 0.3334, 0.589], ["Si", 0.3262, 0.6647, 0.5886], ["Si", 0.3322, 0.1719, 0.5913], ["Si", 0.498, 0.5012, 0.5903], ["Si", 0.6644, 0.8335, 0.5899], ["Si", 0.499, 0.0021, 0.5813], ["Si", 0.667, 0.3342, 0.5907], ["Si", 0.8314, 0.668, 0.5923], ["Si", 0.8334, 0.1661, 0.5883], ["C", 0.1642, 0.6688, 0.5757], ["C", 0.331, 0.0026, 0.5773], ["C", 0.1646, 0.1671, 0.5767], ["C", 0.3305, 0.4995, 0.5762], ["C", 0.4961, 0.8325, 0.5755], ["C", 0.4991, 0.3345, 0.577], ["C", 0.6637, 0.6668, 0.5765], ["C", 0.8324, 0.9992, 0.576], ["C", 0.6673, 0.1678, 0.5753], ["C", 0.8297, 0.5009, 0.5761], ["C", 0.9996, 0.8344, 0.5767], ["C", 0.9978, 0.3343, 0.5752], ["Si", 0.1654, 0.6669, 0.5354], ["Si", 0.3319, 0.0004, 0.535], ["Si", 0.1663, 0.1668, 0.5358], ["Si", 0.3325, 0.4994, 0.5355], ["Si", 0.4994, 0.8325, 0.5344], ["Si", 0.5001, 0.3343, 0.536], ["Si", 0.6668, 0.6664, 0.536], ["Si", 0.8339, 0.9993, 0.5355], ["Si", 0.6677, 0.1677, 0.5344], ["Si", 0.8322, 0.5008, 0.5359], ["Si", 0.9993, 0.8327, 0.5362], ["Si", 1.0, 0.3334, 0.5351], ["C", 0.1667, 0.5, 0.5218], ["C", 0.3333, 0.8333, 0.5218], ["C", 0.1667, 1.0, 0.5218], ["C", 0.3333, 0.3333, 0.5218], ["C", 0.5, 0.6667, 0.5218], ["C", 0.5, 0.1667, 0.5218], ["C", 0.6667, 0.5, 0.5218], ["C", 0.8333, 0.8333, 0.5218], ["C", 0.6667, 1.0, 0.5218], ["C", 0.8333, 0.3333, 0.5218], ["C", 0.0, 0.6667, 0.5218], ["C", 0.0, 0.1667, 0.5218], ["Si", 0.1667, 0.5, 0.4811], ["Si", 0.3333, 0.8333, 0.4811], ["Si", 0.1667, 1.0, 0.4811], ["Si", 0.3333, 0.3333, 0.4811], ["Si", 0.5, 0.6667, 0.4811], ["Si", 0.5, 0.1667, 0.4811], ["Si", 0.6667, 0.5, 0.4811], ["Si", 0.8333, 0.8333, 0.4811], ["Si", 0.6667, 1.0, 0.4811], ["Si", 0.8333, 0.3333, 0.4811], ["Si", 0.0, 0.6667, 0.4811], ["Si", 0.0, 0.1667, 0.4811], ["C", 0.1667, 0.6667, 0.4675], ["C", 0.3333, 0.0, 0.4675], ["C", 0.1667, 0.1667, 0.4675], ["C", 0.3333, 0.5, 0.4675], ["C", 0.5, 0.8333, 0.4675], ["C", 0.5, 0.3333, 0.4675], ["C", 0.6667, 0.6667, 0.4675], ["C", 0.8333, 0.0, 0.4675], ["C", 0.6667, 0.1667, 0.4675], ["C", 0.8333, 0.5, 0.4675], ["C", 0.0, 0.8333, 0.4675], ["C", 0.0, 0.3333, 0.4675], ["Si", 0.1667, 0.6667, 0.4269], ["Si", 0.3333, 0.0, 0.4269], ["Si", 0.1667, 0.1667, 0.4269], ["Si", 0.3333, 0.5, 0.4269], ["Si", 0.5, 0.8333, 0.4269], ["Si", 0.5, 0.3333, 0.4269], ["Si", 0.6667, 0.6667, 0.4269], ["Si", 0.8333, 0.0, 0.4269], ["Si", 0.6667, 0.1667, 0.4269], ["Si", 0.8333, 0.5, 0.4269], ["Si", 0.0, 0.8333, 0.4269], ["Si", 0.0, 0.3333, 0.4269], ["C", 1.0, 0.5, 0.4135], ["C", 0.1667, 0.8333, 0.4135], ["C", 0.0, 0.0, 0.4135], ["C", 0.1667, 0.3333, 0.4135], ["C", 0.3333, 0.6667, 0.4135], ["C", 0.3333, 0.1667, 0.4135], ["C", 0.5, 0.5, 0.4135], ["C", 0.6667, 0.8333, 0.4135], ["C", 0.5, 1.0, 0.4135], ["C", 0.6667, 0.3333, 0.4135], ["C", 0.8333, 0.6667, 0.4135], ["C", 0.8333, 0.1667, 0.4135], ["Si", 1.0, 0.5, 0.3728], ["Si", 0.1667, 0.8333, 0.3728], ["Si", 0.0, 0.0, 0.3728], ["Si", 0.1667, 0.3333, 0.3728], ["Si", 0.3333, 0.6667, 0.3728], ["Si", 0.3333, 0.1667, 0.3728], ["Si", 0.5, 0.5, 0.3728], ["Si", 0.6667, 0.8333, 0.3728], ["Si", 0.5, 1.0, 0.3728], ["Si", 0.6667, 0.3333, 0.3728], ["Si", 0.8333, 0.6667, 0.3728], ["Si", 0.8333, 0.1667, 0.3728], ["C", 0.1667, 0.6667, 0.3592], ["C", 0.3333, 0.0, 0.3592], ["C", 0.1667, 0.1667, 0.3592], ["C", 0.3333, 0.5, 0.3592], ["C", 0.5, 0.8333, 0.3592], ["C", 0.5, 0.3333, 0.3592], ["C", 0.6667, 0.6667, 0.3592], ["C", 0.8333, 0.0, 0.3592], ["C", 0.6667, 0.1667, 0.3592], ["C", 0.8333, 0.5, 0.3592], ["C", 0.0, 0.8333, 0.3592], ["C", 0.0, 0.3333, 0.3592], ["H", 0.1667, 0.6667, 0.3362], ["H", 0.3333, 0.0, 0.3362], ["H", 0.1667, 0.1667, 0.3362], ["H", 0.3333, 0.5, 0.3362], ["H", 0.5, 0.8333, 0.3362], ["H", 0.5, 0.3333, 0.3362], ["H", 0.6667, 0.6667, 0.3362], ["H", 0.8333, 0.0, 0.3362], ["H", 0.6667, 0.1667, 0.3362], ["H", 0.8333, 0.5, 0.3362], ["H", 0.0, 0.8333, 0.3362], ["H", 0.0, 0.3333, 0.3362], ["Si", 0.9995, 0.4946, 0.9994], ["Si", 0.1666, 0.8308, 0.999], ["Si", 0.0031, 0.9993, 0.001], ["Si", 0.1712, 0.3321, 0.9967], ["Si", 0.3383, 0.6707, 0.001], ["Si", 0.332, 0.165, 0.9977], ["Si", 0.5013, 0.499, 0.008], ["Si", 0.6667, 0.8364, 0.0005], ["Si", 0.5, 0.0002, 0.0001], ["Si", 0.6684, 0.3302, 0.9995], ["Si", 0.8319, 0.6657, 0.997], ["Si", 0.8388, 0.1643, 0.9997], ["C", 0.1674, 0.6651, 0.0129], ["C", 0.3325, 0.9988, 0.0128], ["C", 0.1695, 0.1678, 0.0132], ["C", 0.3342, 0.5003, 0.0132], ["C", 0.501, 0.8356, 0.0145], ["C", 0.5011, 0.3308, 0.013], ["C", 0.6681, 0.6675, 0.0136], ["C", 0.8357, 0.9987, 0.0142], ["C", 0.6694, 0.1653, 0.0129], ["C", 0.833, 0.4993, 0.0124], ["C", 0.9999, 0.8296, 0.0127], ["C", 0.004, 0.3316, 0.0131], ["Si", 0.1665, 0.6669, 0.0538], ["Si", 0.3321, 0.9992, 0.0535], ["Si", 0.1668, 0.1669, 0.0535], ["Si", 0.3322, 0.4997, 0.0547], ["Si", 0.5001, 0.8344, 0.0544], ["Si", 0.4999, 0.332, 0.0546], ["Si", 0.6676, 0.6673, 0.0548], ["Si", 0.8338, 0.0003, 0.0542], ["Si", 0.6679, 0.1665, 0.0537], ["Si", 0.8336, 0.5, 0.0533], ["Si", 0.0001, 0.8319, 0.0535], ["Si", 0.0007, 0.3323, 0.0535], ["C", 0.1667, 0.5, 0.0676], ["C", 0.3333, 0.8333, 0.0676], ["C", 0.1667, 1.0, 0.0676], ["C", 0.3333, 0.3333, 0.0676], ["C", 0.5, 0.6667, 0.0676], ["C", 0.5, 0.1667, 0.0676], ["C", 0.6667, 0.5, 0.0676], ["C", 0.8333, 0.8333, 0.0676], ["C", 0.6667, 1.0, 0.0676], ["C", 0.8333, 0.3333, 0.0676], ["C", 0.0, 0.6667, 0.0676], ["C", 0.0, 0.1667, 0.0676], ["Si", 0.1667, 0.5, 0.1083], ["Si", 0.3333, 0.8333, 0.1083], ["Si", 0.1667, 1.0, 0.1083], ["Si", 0.3333, 0.3333, 0.1083], ["Si", 0.5, 0.6667, 0.1083], ["Si", 0.5, 0.1667, 0.1083], ["Si", 0.6667, 0.5, 0.1083], ["Si", 0.8333, 0.8333, 0.1083], ["Si", 0.6667, 1.0, 0.1083], ["Si", 0.8333, 0.3333, 0.1083], ["Si", 0.0, 0.6667, 0.1083], ["Si", 0.0, 0.1667, 0.1083], ["C", 0.1667, 0.6667, 0.1219], ["C", 0.3333, 0.0, 0.1219], ["C", 0.1667, 0.1667, 0.1219], ["C", 0.3333, 0.5, 0.1219], ["C", 0.5, 0.8333, 0.1219], ["C", 0.5, 0.3333, 0.1219], ["C", 0.6667, 0.6667, 0.1219], ["C", 0.8333, 0.0, 0.1219], ["C", 0.6667, 0.1667, 0.1219], ["C", 0.8333, 0.5, 0.1219], ["C", 0.0, 0.8333, 0.1219], ["C", 0.0, 0.3333, 0.1219], ["Si", 0.1667, 0.6667, 0.1625], ["Si", 0.3333, 0.0, 0.1625], ["Si", 0.1667, 0.1667, 0.1625], ["Si", 0.3333, 0.5, 0.1625], ["Si", 0.5, 0.8333, 0.1625], ["Si", 0.5, 0.3333, 0.1625], ["Si", 0.6667, 0.6667, 0.1625], ["Si", 0.8333, 0.0, 0.1625], ["Si", 0.6667, 0.1667, 0.1625], ["Si", 0.8333, 0.5, 0.1625], ["Si", 0.0, 0.8333, 0.1625], ["Si", 0.0, 0.3333, 0.1625], ["C", 1.0, 0.5, 0.1759], ["C", 0.1667, 0.8333, 0.1759], ["C", 0.0, 0.0, 0.1759], ["C", 0.1667, 0.3333, 0.1759], ["C", 0.3333, 0.6667, 0.1759], ["C", 0.3333, 0.1667, 0.1759], ["C", 0.5, 0.5, 0.1759], ["C", 0.6667, 0.8333, 0.1759], ["C", 0.5, 1.0, 0.1759], ["C", 0.6667, 0.3333, 0.1759], ["C", 0.8333, 0.6667, 0.1759], ["C", 0.8333, 0.1667, 0.1759], ["Si", 1.0, 0.5, 0.2166], ["Si", 0.1667, 0.8333, 0.2166], ["Si", 0.0, 0.0, 0.2166], ["Si", 0.1667, 0.3333, 0.2166], ["Si", 0.3333, 0.6667, 0.2166], ["Si", 0.3333, 0.1667, 0.2166], ["Si", 0.5, 0.5, 0.2166], ["Si", 0.6667, 0.8333, 0.2166], ["Si", 0.5, 1.0, 0.2166], ["Si", 0.6667, 0.3333, 0.2166], ["Si", 0.8333, 0.6667, 0.2166], ["Si", 0.8333, 0.1667, 0.2166], ["C", 0.1667, 0.6667, 0.2302], ["C", 0.3333, 0.0, 0.2302], ["C", 0.1667, 0.1667, 0.2302], ["C", 0.3333, 0.5, 0.2302], ["C", 0.5, 0.8333, 0.2302], ["C", 0.5, 0.3333, 0.2302], ["C", 0.6667, 0.6667, 0.2302], ["C", 0.8333, 0.0, 0.2302], ["C", 0.6667, 0.1667, 0.2302], ["C", 0.8333, 0.5, 0.2302], ["C", 0.0, 0.8333, 0.2302], ["C", 0.0, 0.3333, 0.2302], ["H", 0.1667, 0.6667, 0.2532], ["H", 0.3333, 0.0, 0.2532], ["H", 0.1667, 0.1667, 0.2532], ["H", 0.3333, 0.5, 0.2532], ["H", 0.5, 0.8333, 0.2532], ["H", 0.5, 0.3333, 0.2532], ["H", 0.6667, 0.6667, 0.2532], ["H", 0.8333, 0.0, 0.2532], ["H", 0.6667, 0.1667, 0.2532], ["H", 0.8333, 0.5, 0.2532], ["H", 0.0, 0.8333, 0.2532], ["H", 0.0, 0.3333, 0.2532], ["O", 0.3296, 0.6681, 0.6237], ["O", 0.0203, 0.9942, 0.9121], ["O", 0.8389, 0.1691, 0.6234], ["N", 0.4885, 0.1894, 0.6999], ["O", 0.6416, 0.9998, 0.6725], ["Sc", 0.8153, 0.0022, 0.6507], ["O", 0.2676, 0.7349, 0.8497], ["Sc", 0.599, 0.0905, 0.7066], ["O", 0.8543, 0.1584, 0.9646], ["O", 0.6123, 0.9905, 0.8432], ["N", 0.4399, 0.8928, 0.7185], ["O", 0.1534, 0.3342, 0.6251], ["O", 0.9265, 0.729, 0.8224], ["Sm", 0.2984, 0.5743, 0.8786], ["O", 0.3256, 0.1781, 0.6265], ["O", 0.0931, 0.3193, 0.7841], ["Sc", 0.0314, 0.135, 0.8819], ["Sc", 0.3046, 0.1646, 0.7149], ["Sc", 0.4659, 0.7784, 0.8183], ["O", 0.9974, 0.5009, 0.6231], ["O", 0.917, 0.8408, 0.7358], ["N", 0.6655, 0.7977, 0.8026], ["N", 0.8774, 0.1495, 0.9051], ["Sc", 0.0612, 0.662, 0.8365], ["O", 0.1748, 0.7283, 0.75], ["Sc", 0.9754, 0.3666, 0.8157], ["O", 0.6589, 0.3168, 0.9642], ["Sm", 0.8205, 0.4848, 0.9356], ["Sc", 0.6443, 0.6645, 0.9405], ["O", 0.2744, 0.5364, 0.7273], ["Sc", 0.5097, 0.8557, 0.9384], ["O", 0.3786, 0.3466, 0.7484], ["O", 0.6651, 0.3134, 0.6249], ["N", 0.7682, 0.0147, 0.7332], ["O", 0.0336, 0.4836, 0.9077], ["N", 0.8079, 0.659, 0.9605], ["Sm", 0.527, 0.3239, 0.6595], ["Sc", 0.6644, 0.671, 0.6518], ["O", 0.9987, 0.0052, 0.6264], ["O", 0.3532, 0.6029, 0.7925], ["O", 0.1355, 0.4842, 0.6735], ["Sc", 0.4847, 0.8347, 0.6477], ["N", 0.8129, 0.8415, 0.6797], ["Sc", 0.8561, 0.9894, 0.9385], ["Sc", 0.9523, 0.0034, 0.7077], ["N", 0.6133, 0.5019, 0.827], ["N", 0.6619, 0.8373, 0.9644], ["O", 0.5156, 0.6967, 0.8567], ["Sm", 0.5265, 0.5402, 0.7812], ["Sc", 0.3531, 0.9215, 0.7551], ["O", 0.9892, 0.3869, 0.7335], ["O", 0.9827, 0.1776, 0.6751], ["Sc", 0.9802, 0.3483, 0.6464], ["Sc", 0.1799, 0.5381, 0.766], ["Sc", 0.5999, 0.8328, 0.7075], ["O", 0.329, 0.7322, 0.9116], ["O", 0.3476, 0.6833, 0.9657], ["Sc", 0.0124, 0.3189, 0.9391], ["Sm", 0.385, 0.9735, 0.8739], ["O", 0.1698, 0.8417, 0.6263], ["O", 0.5193, 0.4743, 0.92], ["Sc", 0.787, 0.5076, 0.8096], ["N", 0.1898, 0.3447, 0.96], ["N", 0.9989, 0.4858, 0.9628], ["N", 0.6511, 0.8408, 0.6261], ["N", 0.7903, 0.2205, 0.7951], ["O", 0.0512, 0.5749, 0.7973], ["O", 0.0009, 0.6976, 0.6885], ["O", 0.2149, 0.3322, 0.8944], ["O", 0.6726, 0.8238, 0.9124], ["Sc", 0.8165, 0.6697, 0.7073], ["O", 0.1371, 0.0256, 0.6849], ["Sc", 0.7076, 0.7181, 0.8397], ["Sm", 0.014, 0.7881, 0.7737], ["O", 0.1653, 0.8229, 0.9625], ["Sc", 0.5134, 0.1578, 0.9345], ["Sc", 0.1693, 0.9958, 0.9386], ["O", 0.488, 0.5002, 0.6261], ["Sc", 0.4558, 0.5048, 0.7113], ["N", 0.6313, 0.5313, 0.6869], ["Sc", 0.7656, 0.8579, 0.7607], ["Sc", 0.3194, 0.5055, 0.6518], ["Sc", 0.1757, 0.1841, 0.7694], ["Sc", 0.3206, 0.3117, 0.93], ["O", 0.6015, 0.6875, 0.7376], ["N", 0.9021, 0.4645, 0.8462], ["N", 0.4648, 0.1559, 0.8425], ["Sc", 0.8801, 0.3327, 0.8802], ["O", 0.4427, 0.9295, 0.793], ["Sm", 0.8446, 0.0399, 0.818], ["N", 0.8315, 0.6784, 0.6282], ["O", 0.5551, 0.0113, 0.9075], ["O", 0.2425, 0.0348, 0.7553], ["Sm", 0.5296, 0.3437, 0.8698], ["Sc", 0.6947, 0.9641, 0.8822], ["Sc", 0.9018, 0.2114, 0.7563], ["O", 0.498, 0.0013, 0.9646], ["O", 0.0881, 0.1811, 0.7327], ["Sc", 0.176, 0.6521, 0.9428], ["O", 0.8466, 0.937, 0.8592], ["N", 0.3395, 0.1668, 0.9613], ["Sc", 0.578, 0.112, 0.8143], ["N", 0.3449, 0.1183, 0.9062], ["O", 0.7801, 0.5989, 0.7715], ["N", 0.4604, 0.6808, 0.6764], ["O", 0.6962, 0.3255, 0.8993], ["O", 0.982, 0.2453, 0.8488], ["Sc", 0.1656, 0.1672, 0.6539], ["Sm", 0.21, 0.6895, 0.7024], ["Sc", 0.1227, 0.3514, 0.7065], ["O", 0.977, 0.0067, 0.7835], ["O", 0.0098, 0.9976, 0.9662], ["N", 0.3051, 0.3385, 0.6824], ["Sc", 0.0054, 0.8127, 0.653]]}, "definitions": "The barrier for holes is the channel's valence edge less the insulator's, and that for electrons is the insulator's conduction edge less the channel's. By our own rule, the glass's valence edge passes over one filled level for every 20 anions, which in oxides usually puts it 0.2 to 0.7 eV under the highest, and with nitrogen can put it further. Its conduction edge passes over up to as many empty levels that are spread over fewer than ten atoms.", "run_times": ["r²SCAN and HSE06 on the channel's crystal in our DFT code (8 atoms): 8 s on 16 vCPUs (Intel Xeon).", "melt, quench and vibrations of the glass with PET-MAD, 6 runs (106 atoms): 2,243 to 2,583 s each on 4 vCPUs (AMD EPYC).", "r²SCAN relaxation of the glass in our DFT code, 6 runs (106 atoms): 162 to 880 s each on 16 vCPUs (AMD EPYC, Intel Xeon).", "levels of the glass in our DFT code, once with HSE06 and twice with dielectric-dependent PBE0, 6 runs (106 atoms): 302 to 674 s each on 16 vCPUs (AMD EPYC, Intel Xeon).", "melt and quench of the insulator on the channel with PET-MAD, 10 runs (282 atoms): 1,189 to 2,084 s each on 16 vCPUs (AMD EPYC).", "r²SCAN relaxation of the stack in our DFT code, 10 runs (378 atoms): 289 to 754 s each on 16 vCPUs (AMD EPYC, Intel Xeon)."]}